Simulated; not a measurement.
{"formula": "La2PdGe2", "space_group": "C2/m", "property": "Bader charges", "method": {"name": "r²SCAN, with Bader's analysis of the density", "program": "our DFT code", "known_error": "In our tests on over 100 crystals, our DFT code's and VASP's mean charges of an element differed by 0.01 e in the median, and by about 0.3 e at most, in perchlorates, where our DFT code's match a calculation with all the electrons."}, "notes": ["Sites are numbered by element in the order of the structure's list, and are given only where an element's atoms differ by 0.05 e or more.", "A Bader charge is not an oxidation state: in a salt it's usually smaller, and in an alloy it also counts how the atoms share the space.", "Our own script averages the atoms' charges, and gives any maximum of the density on a bond between two like atoms of a non-metal or metalloid to those atoms.", "Electrons between the atoms, as in an electride, count as an atom's unless the density has a maximum there."], "values": {"mean_charges_e": {"La": 1.5, "Pd": -0.94, "Ge": -1.03}, "charges_of_unlike_sites_e": {"La1": 1.42, "La2": 1.57, "Ge1": -0.83, "Ge2": -1.22}, "mean_basin_volumes_Å3": {"La": 23.6, "Pd": 23.8, "Ge": 26.5}}, "structure": {"cell": {"a": 11.152, "b": 4.422, "c": 11.366, "beta": 117.81}, "sites": [["La", "4i", 0.0905, 0, 0.3934], ["La", "4i", 0.2948, 0, 0.8565], ["Pd", "4i", 0.4305, 0, 0.1854], ["Ge", "4i", 0.0304, 0, 0.9078], ["Ge", "4i", 0.3787, 0, 0.3903]], "relaxed_in": "r²SCAN", "starting_structure": "a calculated one from the Alexandria database"}, "ground_state": {"method": "r²SCAN", "program": "our DFT code", "energy_above_hull_meV_per_atom": 5, "magnetic_order": "none"}, "run_times": {"this_property": ["Our DFT code, r²SCAN single point with Bader charges (10 atoms, 450 k-points): 18 s on 16 vCPUs (AMD EPYC)."]}}